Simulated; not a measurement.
{"formula": "Ba5In5Sn", "space_group": "P-6m2", "property": "Mössbauer parameters", "of": {"nucleus": "119Sn"}, "method": {"name": "r²SCAN", "program": "dft", "known_error": "In our tests its isomer shifts missed 27 measured ones by 0.12 mm/s on average, and its splittings were typically a quarter off, and too large for tin(II)."}, "notes": ["The parameters are for atoms at rest. Velocities are for the γ ray of 23.87 keV. The splitting has the sign of eQVzz, for the excited level's tabulated quadrupole moment Q of −132 mb (Stone, IAEA, INDC(NDS)-0833, 2021).", "The isomer shift is against CaSnO₃ or SnO₂, from the density at the nucleus by a straight line that is fitted to the measured shifts of 27 sites. How well it ranks similar crystals hasn't been tested.", "Spin–orbit coupling is left out, which can move the gradients at and beside In and Sn. In our tests it moved some heavy elements' by next to nothing, and Bi's in Bi₂Se₃ by over half."], "values": {"sites": {"Sn": {"isomer_shift_mm_per_s": 2.02, "quadrupole_splitting_mm_per_s": 0.01}}}, "structure": {"cell": {"a": 6.328, "c": 11.552}, "sites": [["Ba", "1a", 0, 0, 0], ["Ba", "2h", "1/3", "2/3", 0.3231], ["Ba", "2i", "2/3", "1/3", 0.1982], ["In", "2g", 0, 0, 0.3026], ["In", "3k", 0.8245, 0.1755, 0.5], ["Sn", "1c", "1/3", "2/3", 0]], "relaxed_in": "r²SCAN", "starting_structure": "a calculated one from the Alexandria database"}, "ground_state": {"method": "r²SCAN", "program": "dft", "energy_above_hull_meV_per_atom": 38, "magnetic_order": "none"}, "notes_on_the_results": {"notes": ["At Sn, a coarser mesh of k-points changes the quadrupole splitting by 0.01 mm/s.", "So its gradient, in 10²¹ V/m², isn't given as a value: Vzz = −0.062 along c (towards a neighbouring Ba) and η = 0.", "By Löwdin's projections, Sn's valence shell holds 1.47 s and 3.14 p electrons, of which the p orbital along the axis of Vzz holds 1.02 electrons, and the two across it 1.06 each on average. These counts move charge from anions to cations, so they compare only between sites with like neighbours, and to about 0.03 electron. In our tests an imbalance of under 0.2 electron followed the gradient poorly. In a few test crystals an s electron was worth about +3.6 mm/s of shift, and a p electron −0.4."]}, "run_times": {"this_property": ["r²SCAN single point with electric field gradients (11 atoms, 600 k-points): 13 s on 16 vCPUs (AMD EPYC).", "r²SCAN single point with electric field gradients (11 atoms, 320 k-points): 33 s on 4 vCPUs (AMD EPYC).", "r²SCAN single point (11 atoms, 320 k-points): 48 s on 4 vCPUs (AMD EPYC).", "Together these used 8.9 vCPU-minutes."]}}